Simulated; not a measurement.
{"material": "amorphous SiO₂/largely crystalline HfO₂ with an oxide layer of 50% Ba and 50% Tl", "family": "dipole layers between amorphous silica and largely crystalline hafnia", "design": {"dopant": "Tl", "codopant": "Ba", "share": 50}, "added_cations_1e14_per_cm2": {"Ba": 3.63, "Tl": 3.63}, "method": "Learned potentials made this structure. NEP89 quenched the two films, and PET-MAD relaxed them, and then, with every mass set to 25 u, melted the middle of the stack at 5000 K, held it at 3200 K for 4.5 ps, cooled it to 1400 K in 9 ps and then to 100 K, and relaxed it. r²SCAN at 500 eV (PAW, Γ point, dipole correction) then relaxed it for up to 12 steps, towards 0.12 eV/Å. Atoms tagged 0 stayed where the potentials put them, and those tagged 2 moved as one body. The undoped stacks' and crystalline oxides' values were calculated beforehand in the DFT code, with the same PAW files. A threshold shift is the vacuum step of a blank, which is the same stack with a layer of HfO₂, less this stack's.", "check_against_measurements": "This method missed its check: for six elements, differences between mean shifts were 0.32 V off, where 0.25 was allowed and predicting no change gives 0.44. That supports a large change's direction, and not its size. The other quantities are unchecked. No measured shift was compared for Ba. No measured shift was compared for Tl.", "limits": "There is no silicon channel, gate metal or fixed charge, and the layer was put at the interface by hand. The potentials have no explicit long-range electrostatics. PET-MAD's energies favour large dipoles more than r²SCAN's do, so it probably exaggerates differences between layers. The slab's free faces can set its gap. The melt's height is fixed by an assumed volume for each oxide, which the added thickness mostly repeats.", "note": "This is one small glass. Its step scatters from glass to glass by 0.6 to 1.2 V, depending on the layer, so only the mean of many is a prediction. A state's shares are as the DFT code divides it among the atoms, and another division would give other shares.", "zero_of_the_shifts": "The blank only adds HfO₂ to HfO₂, which should shift nothing, yet its vacuum step lies 0.26 ± 0.05 V from that of the stack with no layer, for an unknown cause. So the zero of these shifts is unsure by about that much, and those from the blank were mostly more negative than the measured ones.", "threshold_shift_of_all_cells_V": {"mean": -1.198, "standard_error": 0.087, "cells": 123, "mean_from_the_stack_with_no_layer": -0.944}, "r2SCAN": {"vacuum_step_hafnia_less_silica_eV": -0.813, "slab_gap_eV": 3.367, "highest_filled_state_shares": {"O": 0.74, "Si": 0.0, "Hf": 0.03, "Ba": 0.02, "Tl": 0.2}, "lowest_empty_state_shares": {"O": 0.3, "Si": 0.01, "Hf": 0.02, "Ba": 0.13, "Tl": 0.54}, "threshold_shift_V": -0.153, "largest_force_left_eV_per_angstrom": 0.391, "dopants": {"Ba": {"effective_coordination_number": 5.47, "oxygen_bond_angstrom": 2.698, "share_of_its_oxygens_on_Si": 0.73, "share_of_its_oxygens_on_Hf": 0.45}, "Tl": {"effective_coordination_number": 3.7, "oxygen_bond_angstrom": 2.643, "share_of_its_oxygens_on_Si": 0.6, "share_of_its_oxygens_on_Hf": 0.53}}, "Si_O_Si_bridges": 42, "oxygens_on_one_Si": 12, "O_O_bonds": 0}, "HSE06_on_that_structure": {"vacuum_step_hafnia_less_silica_eV": -0.896, "slab_gap_eV": 4.089}, "structure_from_the_learned_potentials": {"cell_angstrom": [10.5, 10.5, 29.0], "elements": "O Si Si Si O O O Si O O O O O O O Si O O Si Si O O Si O O Si O O Si O Si O Si O Si O O O Si O O O O O Si Si O O O Si O O O O Si O O Si O O O O O Si O Si O Si Si Si O O O O Hf O O O Hf Hf O Hf O Hf Hf O O Hf O O O O Hf O O O O Hf Hf O O O Hf O O Hf O O O O Hf O Hf Hf O O Hf Hf Hf O O O O O O O O O Hf O O Hf Hf Hf Hf O O O O Hf O O O O Ba O O Ba O Tl O Ba Tl Ba O Tl O Tl", "tags": "00010101100101010011101101110001011110000001000010010101011110101100010112121211111222221212111212222222112122211212121121221211112122121122211111111111111111", "positions_angstrom": [[7.743, 0.365, 5.392], [9.655, 6.299, 8.011], [7.18, 1.645, 6.267], [8.466, 6.406, 10.882], [1.966, 5.513, 5.594], [2.672, 3.923, 9.519], [10.245, 7.582, 7.226], [1.454, 9.303, 9.954], [1.888, 0.227, 10.74], [6.762, 8.245, 5.198], [7.498, 1.3, 7.845], [10.413, 9.881, 9.78], [8.402, 5.485, 7.36], [7.86, 10.455, 12.447], [0.429, 5.288, 7.933], [1.249, 7.758, 14.748], [3.124, 0.401, 6.619], [3.268, 7.054, 7.357], [2.735, 10.475, 15.47], [3.191, 4.191, 11.031], [7.127, 5.61, 10.289], [9.973, 4.476, 5.641], [5.592, 5.716, 10.712], [5.576, 6.45, 12.166], [5.882, 6.712, 7.185], [2.22, 7.144, 11.974], [8.074, 7.929, 11.355], [7.298, 10.118, 9.931], [1.796, 0.036, 7.488], [5.55, 1.588, 6.068], [4.544, 6.226, 7.943], [1.588, 7.907, 10.699], [3.195, 3.532, 8.035], [9.375, 6.629, 9.55], [2.856, 5.315, 16.092], [10.281, 8.184, 15.22], [3.882, 0.548, 14.506], [1.057, 1.199, 8.383], [6.973, 10.341, 8.394], [4.412, 6.795, 5.058], [4.245, 4.676, 7.561], [9.366, 8.758, 5.206], [4.045, 2.17, 8.144], [4.83, 4.304, 10.979], [7.913, 9.271, 5.787], [8.308, 4.665, 5.963], [7.144, 5.593, 5.159], [2.264, 9.379, 8.534], [2.666, 3.095, 12.042], [2.872, 6.86, 5.779], [5.365, 10.351, 8.036], [4.731, 6.466, 9.543], [7.734, 9.245, 7.436], [3.51, 7.984, 12.428], [6.051, 6.814, 5.573], [10.27, 2.076, 10.707], [7.751, 3.126, 5.937], [7.346, 9.373, 11.404], [4.219, 5.422, 15.252], [2.253, 9.028, 14.816], [1.191, 7.134, 13.226], [1.903, 3.441, 7.023], [9.064, 5.526, 12.061], [0.908, 4.65, 6.5], [2.504, 5.611, 11.549], [5.101, 7.922, 12.698], [0.64, 10.018, 6.517], [0.274, 8.526, 6.026], [4.538, 0.976, 7.186], [0.542, 0.944, 9.935], [1.712, 7.989, 5.388], [5.76, 9.049, 11.733], [5.995, 4.05, 20.197], [2.196, 5.772, 22.12], [9.926, 2.259, 19.804], [10.17, 2.277, 21.914], [8.172, 0.076, 16.675], [2.197, 9.273, 22.123], [4.628, 2.302, 19.742], [4.57, 5.808, 19.731], [6.038, 2.23, 18.293], [10.107, 5.625, 19.781], [0.933, 0.544, 20.197], [3.663, 9.271, 23.521], [6.327, 0.528, 22.419], [7.442, 2.279, 22.121], [4.915, 5.777, 21.937], [6.327, 7.526, 22.419], [0.704, 2.292, 18.208], [4.958, 0.525, 23.893], [8.743, 8.662, 18.739], [7.773, 4.028, 23.937], [10.275, 9.368, 19.835], [3.244, 5.528, 17.712], [0.878, 3.949, 20.278], [7.44, 9.278, 22.124], [3.374, 10.081, 16.961], [3.663, 2.271, 23.521], [8.92, 2.276, 23.501], [10.212, 7.527, 23.868], [7.772, 0.529, 23.936], [10.168, 5.776, 21.914], [3.662, 5.771, 23.518], [4.914, 9.277, 21.938], [0.505, 7.508, 20.246], [2.021, 0.666, 18.131], [2.515, 7.521, 23.937], [8.363, 5.981, 18.866], [2.515, 4.021, 23.937], [4.958, 7.523, 23.894], [1.083, 0.522, 22.402], [7.68, 7.756, 16.517], [9.304, 8.978, 16.769], [1.083, 4.021, 22.399], [3.542, 0.381, 19.636], [2.514, 0.521, 23.942], [7.382, 4.058, 18.511], [8.92, 5.775, 23.501], [1.988, 3.983, 18.41], [3.48, 4.106, 19.897], [10.213, 4.023, 23.87], [7.608, 4.261, 16.587], [10.21, 0.526, 23.869], [4.958, 4.025, 23.895], [6.161, 7.536, 20.315], [4.916, 2.278, 21.938], [6.071, 0.572, 20.292], [6.045, 9.348, 18.283], [4.748, 9.307, 19.871], [3.736, 7.654, 19.442], [2.198, 2.27, 22.123], [7.124, 7.445, 18.482], [1.082, 7.522, 22.399], [8.919, 9.276, 23.501], [7.339, 0.63, 18.576], [7.442, 5.777, 22.122], [0.493, 5.287, 18.104], [8.843, 0.461, 19.933], [7.773, 7.526, 23.936], [6.327, 4.027, 22.42], [10.168, 9.276, 21.914], [3.298, 2.335, 18.113], [8.533, 2.294, 18.245], [5.848, 5.871, 18.175], [0.349, 3.853, 12.659], [1.545, 0.906, 16.015], [1.909, 6.614, 15.688], [6.991, 5.78, 14.781], [2.05, 3.933, 16.152], [4.607, 2.813, 15.906], [0.484, 9.645, 17.926], [6.502, 0.025, 14.6], [7.816, 2.172, 10.984], [4.355, 7.821, 16.553], [8.844, 3.94, 20.049], [4.027, 1.075, 11.926], [5.578, 8.121, 14.204], [9.806, 2.722, 16.108]]}, "structure_after_r2SCAN": {"cell_angstrom": [10.5, 10.5, 29.0], "elements": "O Si Si Si O O O Si O O O O O O O Si O O Si Si O O Si O O Si O O Si O Si O Si O Si O O O Si O O O O O Si Si O O O Si O O O O Si O O Si O O O O O Si O Si O Si Si Si O O O O Hf O O O Hf Hf O Hf O Hf Hf O O Hf O O O O Hf O O O O Hf Hf O O O Hf O O Hf O O O O Hf O Hf Hf O O Hf Hf Hf O O O O O O O O O Hf O O Hf Hf Hf Hf O O O O Hf O O O O Ba O O Ba O Tl O Ba Tl Ba O Tl O Tl", "tags": "00010101100101010011101101110001011110000001000010010101011110101100010112121211111222221212111212222222112122211212121121221211112122121122211111111111111111", "positions_angstrom": [[7.743, 0.365, 5.392], [9.655, 6.299, 8.011], [7.18, 1.645, 6.267], [8.454, 6.363, 10.88], [1.966, 5.513, 5.594], [2.636, 3.899, 9.503], [10.245, 7.582, 7.226], [1.386, 9.257, 9.904], [1.777, 0.152, 10.751], [6.762, 8.245, 5.198], [7.498, 1.3, 7.845], [10.358, 9.839, 9.679], [8.402, 5.485, 7.36], [7.666, 10.364, 12.467], [0.429, 5.288, 7.933], [0.789, 8.066, 14.387], [3.124, 0.401, 6.619], [3.268, 7.054, 7.357], [2.389, 10.71, 15.002], [3.146, 4.165, 11.015], [7.127, 5.531, 10.307], [9.973, 4.476, 5.641], [5.578, 5.666, 10.687], [5.522, 6.41, 12.129], [5.882, 6.712, 7.185], [2.097, 7.096, 11.872], [8.003, 7.865, 11.399], [7.33, 10.084, 9.913], [1.796, 0.036, 7.488], [5.55, 1.588, 6.068], [4.544, 6.226, 7.943], [1.526, 7.813, 10.54], [3.195, 3.532, 8.035], [9.344, 6.632, 9.545], [2.145, 5.628, 15.603], [9.758, 8.411, 14.744], [3.593, 0.697, 14.067], [1.057, 1.199, 8.383], [6.973, 10.341, 8.394], [4.412, 6.795, 5.058], [4.245, 4.676, 7.561], [9.366, 8.758, 5.206], [4.045, 2.17, 8.144], [4.788, 4.273, 10.927], [7.913, 9.271, 5.787], [8.308, 4.665, 5.963], [7.144, 5.593, 5.159], [2.264, 9.379, 8.534], [2.694, 3.043, 12.031], [2.872, 6.86, 5.779], [5.365, 10.351, 8.036], [4.744, 6.463, 9.533], [7.734, 9.245, 7.436], [3.385, 7.939, 12.325], [6.051, 6.814, 5.573], [10.187, 2.007, 10.688], [7.751, 3.126, 5.937], [7.243, 9.309, 11.364], [3.338, 5.685, 14.524], [1.711, 9.38, 14.284], [0.935, 7.191, 13.003], [1.903, 3.441, 7.023], [9.073, 5.527, 12.085], [0.908, 4.65, 6.5], [2.414, 5.554, 11.523], [4.981, 7.895, 12.54], [0.64, 10.018, 6.517], [0.274, 8.526, 6.026], [4.538, 0.976, 7.186], [0.476, 0.9, 9.909], [1.712, 7.989, 5.388], [5.633, 8.951, 11.485], [5.6, 4.343, 19.789], [1.783, 6.059, 21.706], [9.544, 2.538, 19.386], [9.756, 2.564, 21.499], [7.824, 0.399, 16.329], [1.784, 9.559, 21.708], [4.212, 2.578, 19.28], [4.214, 6.06, 19.376], [5.644, 2.514, 17.88], [9.72, 5.93, 19.374], [0.545, 0.843, 19.791], [3.249, 9.558, 23.106], [5.914, 0.815, 22.004], [7.029, 2.566, 21.707], [4.501, 6.064, 21.522], [5.914, 7.813, 22.004], [0.294, 2.555, 17.771], [4.544, 0.812, 23.479], [8.362, 8.978, 18.358], [7.36, 4.315, 23.523], [9.913, 9.668, 19.425], [2.827, 5.631, 17.122], [0.484, 4.227, 19.855], [7.026, 9.564, 21.709], [2.951, 10.222, 16.49], [3.249, 2.558, 23.106], [8.506, 2.563, 23.087], [9.798, 7.813, 23.454], [7.358, 0.816, 23.522], [9.755, 6.062, 21.499], [3.248, 6.058, 23.104], [4.501, 9.564, 21.523], [0.118, 7.805, 19.844], [1.669, 0.963, 17.619], [2.101, 7.808, 23.522], [7.984, 6.29, 18.466], [2.101, 4.308, 23.522], [4.545, 7.81, 23.479], [0.669, 0.808, 21.987], [7.364, 8.092, 16.162], [8.951, 9.314, 16.391], [0.669, 4.308, 21.984], [3.16, 0.647, 19.138], [2.101, 0.808, 23.527], [6.994, 4.376, 18.11], [8.506, 6.062, 23.086], [1.543, 4.234, 17.993], [3.079, 4.391, 19.448], [9.8, 4.31, 23.455], [7.278, 4.608, 16.176], [9.797, 0.813, 23.454], [4.545, 4.312, 23.48], [5.77, 7.841, 19.908], [4.502, 2.565, 21.523], [5.653, 0.844, 19.88], [5.654, 9.631, 17.864], [4.341, 9.559, 19.438], [3.358, 7.879, 19.005], [1.784, 2.557, 21.708], [6.746, 7.744, 18.08], [0.669, 7.809, 21.984], [8.505, 9.562, 23.087], [6.935, 0.909, 18.216], [7.028, 6.064, 21.707], [0.133, 5.63, 17.719], [8.458, 0.755, 19.539], [7.359, 7.813, 23.521], [5.914, 4.314, 22.005], [9.754, 9.563, 21.499], [2.897, 2.636, 17.633], [8.117, 2.582, 17.852], [5.461, 6.151, 17.792], [0.507, 3.761, 12.954], [1.283, 1.26, 15.527], [1.376, 7.103, 15.545], [7.718, 6.384, 14.293], [1.233, 4.313, 15.544], [4.25, 3.46, 15.155], [0.11, 9.95, 17.494], [6.084, 0.208, 14.405], [7.834, 2.18, 11.062], [3.984, 7.891, 16.112], [8.456, 4.235, 19.617], [4.0, 1.023, 11.549], [5.491, 8.206, 14.01], [9.056, 2.864, 15.679]]}, "run_times": ["melt and quench of 2 cells with the learned potential PET-MAD, 64 runs (158 atoms): 1,939 to 5,186 s each on 4 vCPUs (AMD EPYC, Intel Xeon).", "r²SCAN relaxation, 123 runs (158 atoms): 122 to 1,612 s each on 16 vCPUs (AMD EPYC, Intel Xeon).", "HSE06 single point, 4 runs (158 atoms): 371 to 1,193 s each on 16 vCPUs (AMD EPYC, Intel Xeon)."]}